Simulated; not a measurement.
{"formula": "SrMo2O4(AsO4)2", "space_group": "P2_1/c", "property": "refractive index and optical absorption", "method": {"name": "r²SCAN by independent particles, moved to HSE06's gap, without excitons, local fields, phonons or spin–orbit coupling", "program": "dft", "known_error": "In our tests on 54 crystals with direct gaps over 1.2 eV, it missed the refractive index measured below the gap by 3% on average, while Abbe numbers were about a quarter too high, and absorption near the edge was often only half the measured."}, "notes": ["The onsets share the error of HSE06's gap. In our tests on 35 oxides of early transition metals to which it gave over 4 eV, HSE06's gap was always wider than the measured one, mostly an edge of absorption, by 1.0 eV on average.", "Coordinates of k are in the reciprocal axes of the conventional cell.", "The remaining notes are on the crystal's structure and ground state.", "In a wide-gap oxide of Ti, V, Nb, Ta, Mo or W, the gap in r²SCAN is typically 0 to 15% below the measured edge of absorption, by our tests."], "structure": {"cell": {"a": 6.581, "b": 6.876, "c": 10.543, "beta": 91.63}, "sites": [["Sr", "2a", 0, 0, 0], ["Mo", "4e", 0.2517, 0.0454, 0.6647], ["As", "4e", 0.2428, 0.041, 0.3454], ["O", "4e", 0.0477, 0.6198, 0.8405], ["O", "4e", 0.2125, 0.6787, 0.0963], ["O", "4e", 0.2243, 0.185, 0.4728], ["O", "4e", 0.2432, 0.1474, 0.2016], ["O", "4e", 0.2575, 0.5102, 0.3222], ["O", "4e", 0.4615, 0.5899, 0.8603]], "relaxed_in": "r²SCAN", "starting_structure": "a calculated one from the Materials Project"}, "values": {"refractive_index_at_long_wavelengths": 1.95, "electronic_permittivity": 3.78, "refractive_index_at_589_nm": 1.99, "refractive_index_at_589_nm_by_polarisation": {"at 3° from a": 1.94, "along b": 1.97, "nearly perpendicular to the ab plane": 2.07}, "birefringence_at_long_wavelengths": 0.124, "birefringence_at_589_nm": 0.131, "abbe_number": 26, "onset_of_direct_absorption_at_1_per_μm_eV": 4.49, "onset_above_band_gap_eV": 0.15, "onset_of_direct_absorption_at_10_per_μm_eV": 4.84, "direct_absorption_at_589_nm_per_μm": 0, "efficiency_of_an_ideal_solar_cell_0.5_μm_thick_by_direct_absorption_percent": 0.0}, "ground_state": {"method": "r²SCAN", "program": "dft", "energy_above_hull_meV_per_atom": 23, "magnetic_order": "none"}, "notes_on_the_results": {"notes": ["Every transition is moved up by 1.20 eV, which makes the least direct gap 4.43 eV, as in HSE06. The band gap in HSE06 is 4.34 eV, and without phonons nothing is absorbed between the two.", "The transition across r²SCAN's least direct gap, at a point near k = (0.5, 0.37, 0), is weak: its Kane energy 2|p|²/m is 0.01 eV, as a mean over polarisations. That is summed over the 2 transitions within about 0.03 eV of the lowest. The first transition at that point whose mean Kane energy is 1 eV or more lies 1.27 eV higher.", "The polarisations' onsets lie close together: their spread, from where one reaches 1 per μm to where all do, is 0.03 eV.", "Up to 11 eV, the mean ε₂, smoothed, has peaks of 6.2 at 6.0 eV, 2.4 at 7.4 eV and 4.4 at 9.4 eV."]}, "run_times": {"this_property": ["HSE06 single point with band energies (34 atoms, 12 k-points, bands at 9 k-points): 49 s on 16 vCPUs (AMD EPYC).", "r²SCAN single point with independent-particle optics, 2 runs (34 atoms, 36 k-points): 20 s (1 k-point for the optics, 84 empty bands) and 3.8 min (132 empty bands) on 16 vCPUs (AMD EPYC).", "Together these used 80 vCPU-minutes."]}}